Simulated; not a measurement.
{"formula": "La2Ni2Ge2C", "space_group": "C2/m", "property": "optical response and colour of a metal", "method": {"name": "r²SCAN", "program": "dft", "known_error": "In our tests on 21 metals, its reflectance near 633 nm missed the measured one by 4 percentage points in the median, but by 19 to 28 in copper, TiN and AuAl₂, and in an earlier test by 38 in VN."}, "notes": ["The spectrum is that of independent particles, without local fields or spin–orbit coupling. The free electrons' damping isn't calculated, but taken as 0.1 eV. The transitions between bands are smeared by 0.1 eV, and their lifetimes, which would smooth peaks and dips, are left out.", "A reflectance is a flat surface's at normal incidence, and the colour is that of its mirror reflection in daylight. They and ε are means over polarisations. The film is free-standing and has that mean ε, and the sunlight is AM1.5G. The sphere is far smaller than the wavelength, and a value for a range is a mean over photon energy.", "r²SCAN misplaces the f levels of La, so the transitions from or to them are unreliable.", "The lowest plasmon is taken as the first energy at which ε₁ rises through zero with an ε₂ under 2, or under 5 if that zero is sharp. The strongest peak of energy loss can lie far higher. Over 8 eV ε₁ often grazes zero, so the plasmon can be many eV wide, and another zero could have counted. Its energy hasn't been tested against measurement."], "values": {"unscreened_plasma_energy_of_free_electrons_eV": 3.31, "least_unscreened_plasma_energy_over_polarisations_eV": 2.62, "polarisation_of_plasmon_and_onset": "in the direction in which the crystal conducts best", "lowest_plasmon_eV": 13.72, "interband_onset_eV": null, "reflectance_percent": {"450 nm": 41, "550 nm": 49, "633 nm": 47, "650 nm": 47}, "permittivity_at_633_nm": {"ε1": 1.9, "ε2": 16}, "interband_ε2": {"0.5 eV": 48, "0.75 eV": 36, "1 eV": 29, "1.25 eV": 20, "1.5 eV": 18, "2 eV": 16, "3 eV": 11, "5 eV": 8.4}, "colour_CIELAB": {"L*": 75, "a*": -2, "b*": 7, "C*": 7}, "sunlight_absorbed_by_an_opaque_piece_percent": 48, "daylight_through_a_10_nm_film_percent": 31, "width_of_hyperbolic_range_eV": 0.0, "absorption_of_a_small_sphere_in_water_um2_per_um3": {"400 to 700 nm": 18, "700 to 1350 nm": 6.7}, "mean_interband_ε2_from_800_to_2500_nm": 29}, "structure": {"cell": {"a": 11.22, "b": 4.132, "c": 7.122, "beta": 127.67}, "sites": [["La", "4i", 0.4431, 0, 0.1871], ["Ni", "4i", 0.1861, 0, 0.2696], ["Ge", "4i", 0.184, 0, 0.6094], ["C", "2a", 0, 0, 0]], "relaxed_in": "r²SCAN", "starting_structure": "a calculated one from the Alexandria database"}, "ground_state": {"method": "r²SCAN", "program": "dft", "energy_above_hull_meV_per_atom": 62, "magnetic_order": "none"}, "notes_on_the_results": {"notes": ["The free electrons' plasma energy is 3.31 eV (4.0 at 48° from a, 3.2 along b and 2.6 at 11° from c). The plasmon is given for light polarised in the direction in which the crystal conducts best. That polarisation's ε₁ first rises through zero at 2.78 eV, but with an ε₂ of 11 that is too damped to count as a plasmon. The lowest zero that is sharp, or has little loss, is the plasmon at 13.72 eV.", "For light polarised in the direction in which the crystal conducts best, the ε₂ of the transitions between bands is already over 1 at 0.3 eV, the lowest energy that is looked at, so no onset is given. A clear window, in which it stays under 1 just above the plasmon, is looked for only where the plasmon lies under 5 eV.", "At 633 nm, by axis, ε is −0.41 + 16i perpendicular to the bc plane, 1.8 + 17i along b and 4.4 + 14i along c. Depending on the polarisation, the reflectance runs from 42 to 51%, a contrast of 8 points by the unrounded values.", "The absorption of a small sphere of it in water has no strong, clear peak between 0.5 and 5 eV, but rises to 58 μm² per μm³ by 5 eV. The sphere's plasmon needs ε₁ near −3.5 and a small ε₂.", "From 0.47 eV to 2.78 eV, ε₁ is negative for one polarisation and positive for another, and that is the widest of several such stretches. But to count as hyperbolic it has to be larger in size than ε₂ in both, and no such range is 0.05 eV wide. Within that stretch it comes nearest at 2.23 eV, where ε is −4.9 + 17i at 56° from a and 3.7 + 13i at 18° from c."]}, "run_times": {"this_property": ["r²SCAN single point with independent-particle optics (7 atoms, 450 k-points, 119 bands, k·p interpolation between the k-points): 4.1 min on 4 vCPUs (Intel Xeon)."]}}